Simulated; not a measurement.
{"formula": "Li2Sr3", "space_group": "P4_2/mnm", "property": "Bader charges", "method": {"name": "r²SCAN, with Bader's analysis of the density", "program": "our DFT code", "known_error": "In our tests on over 100 crystals, our DFT code's and VASP's mean charges of an element differed by 0.01 e in the median, and by about 0.3 e at most, in perchlorates, where our DFT code's match a calculation with all the electrons."}, "notes": ["Sites are numbered by element in the order of the structure's list, and are given only where an element's atoms differ by 0.05 e or more.", "A Bader charge is not an oxidation state: in a salt it's usually smaller, and in an alloy it also counts how the atoms share the space.", "Our own script averages the atoms' charges, and gives any maximum of the density on a bond between two like atoms of a non-metal or metalloid to those atoms.", "Electrons between the atoms, as in an electride, count as an atom's unless the density has a maximum there."], "caution": "Some of these results are doubtful; see the notes after them.", "values": {"mean_charges_e": {"Li": null, "Sr": 0.65}, "charges_of_unlike_sites_e": {"Sr1": 0.4, "Sr2": 0.86, "Sr3": 0.67}, "mean_basin_volumes_Å3": {"Li": 5.4, "Sr": 40.6}, "electrons_outside_the_atoms_per_formula_unit": null}, "structure": {"cell": {"a": 9.83, "c": 8.804}, "sites": [["Li", "8j", 0.1137, 0.1137, 0.1818], ["Sr", "4d", 0, 0.5, 0.25], ["Sr", "4f", 0.3506, 0.3506, 0], ["Sr", "4g", 0.2105, 0.7895, 0]], "relaxed_in": "r²SCAN", "starting_structure": "a measured one from the Crystallography Open Database"}, "ground_state": {"method": "r²SCAN", "program": "our DFT code", "energy_above_hull_meV_per_atom": 0, "magnetic_order": "none"}, "notes_on_the_results": {"notes": ["The density has maxima away from the nuclei, whose 3.58 electrons per formula unit belong to no atom.", "Some are so faint that a small change of the density could remove them. Li has +0.82 e with them and about −0.22 without, so its charge is not settled.", "The basins leave out 38% of the cell, where the density is under 0.001 electrons per bohr³ or belongs to no atom."]}, "run_times": {"this_property": ["Our DFT code, r²SCAN single point with Bader charges (20 atoms, 108 k-points): 23 s on 16 vCPUs (AMD EPYC)."]}}